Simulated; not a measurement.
{"formula": "RaMnF5", "space_group": "P2_12_12_1", "property": "magnetic ground state among collinear orders", "method": {"name": "r²SCAN+U (U = 1.7 eV on Mn)", "program": "dft", "known_error": "On oxides and halides with a U in our tests, it told rightly whether a magnet has a net moment or is an antiferromagnet in 158 of 184, missed measured ordered moments by 0.3 μB on average, and gave an order to 10 of 11 that really have none."}, "notes": ["The moments are spins alone, and a site's is that within a sphere whose radius is about 0.4 of its atom's shortest bond.", "A label such as F2 counts that element's sites, in the structure's order.", "The values with spin–orbit coupling rest on a further run, with no atom moved and the spins started along c. All the others leave it out.", "Rough estimates, from structures that learned potentials relaxed, put some other structures of this formula higher, and DFT didn't calculate them.", "Nearly all the compounds of Ra from which the hull is built are copies of like elements' compounds, so a missing competing phase is likelier than usual.", "In our tests on five chlorides and bromides, the gap in r²SCAN with a U was up to 1.5 eV too narrow. We have tested no fluoride, whose gap may be several eV too narrow."], "caution": "Some of these results are doubtful; see the notes after them.", "structure": {"cell": {"a": 4.925, "b": 5.933, "c": 14.403}, "sites": [["Ra", "4a", 0.2337, 0.1352, 0.1605], ["Mn", "4a", 0.1577, 0.1212, 0.4161], ["F", "4a", 0.0037, 0.895, 0.4859], ["F", "4a", 0.0529, 0.8717, 0.0001], ["F", "4a", 0.1412, 0.6254, 0.1632], ["F", "4a", 0.1965, 0.119, 0.8245], ["F", "4a", 0.2066, 0.6422, 0.8441]], "relaxed_in": "r²SCAN+U (U = 1.7 eV on Mn)", "starting_structure": "a guess, made by putting other elements into another crystal's structure, with its cell estimated from like compounds, by learned potentials and a fit to DFT's volumes"}, "values": {"magnetic_order": "ferromagnetic", "kind_of_order_is_decided_in_this_method": false, "net_moment_μB_per_formula_unit": 4.0, "magnetisation_T": 0.44, "site_moments_μB": {"Mn": 3.28, "F2": 0.04, "F4": 0.06}, "with_spin_orbit": {"sizes_of_spin_moments_μB": {"Mn": 3.28}, "net_spin_moment_μB_per_formula_unit": 4.0}, "without_it_on_the_same_k_points": {"sizes_of_spin_moments_μB": {"Mn": 3.28}, "net_spin_moment_μB_per_formula_unit": 4.0}, "list_of_orders": [{"order": "parallel spins", "energy_meV_per_magnetic_atom": 0}, {"order": "spins opposed in none of the Mn–Mn pairs at 3.77 Å, none at 4.92 Å, all at 5.60 Å and half at 5.84 Å", "energy_meV_per_magnetic_atom": 0.3}, {"order": "spins opposed in none of the Mn–Mn pairs at 3.77 Å, none at 4.92 Å, none at 5.60 Å and all at 5.84 Å", "energy_meV_per_magnetic_atom": 0.5}, {"order": "spins opposed in half of the Mn–Mn pairs at 3.77 Å, none at 4.92 Å, half at 5.60 Å and half at 5.84 Å", "energy_meV_per_magnetic_atom": 4.3}, {"order": "spins opposed in all of the Mn–Mn pairs at 3.77 Å, none at 4.92 Å, all at 5.60 Å and none at 5.84 Å", "energy_meV_per_magnetic_atom": 8.2}]}, "ground_state": {"method": "r²SCAN+U", "program": "dft", "energy_above_hull_meV_per_atom": 0}, "notes_on_the_results": {"notes": ["By their coarse meshes of k-points, the list's energies can be several meV off.", "The magnetic order is undecided, since the lowest states are too close to rank with confidence. One of them has opposed spins and no net moment, and the values are for another.", "This is the lowest state found from 14 collinear starts. The list's distances and energies, per Mn, are from rougher runs with fewer k-points, on the structure relaxed from parallel spins. The gap depends on the order: in r²SCAN+U and on the same k-points, another state, with opposed spins and no net moment, has a gap that is 0.09 eV wider. The list leaves out further states, from +4.4 up.", "The electrons with a U may settle in several states, and this is the lowest that a search found in this cell."]}}